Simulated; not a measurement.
{"material": "amorphous Si₉₄P₆ oxide", "nominal_atomic_percent": {"O": 67.0, "P": 1.98, "Si": 31.02}, "how_its_cells_were_made": "The learned potential PET-MAD-S 1.6 cooled 6 melts of about 100 atoms (starting temperature 4200 to 4500 K) at 93 to 99 K/ps, with its pressure corrected to DFT's, to 45% of their starting temperature, and then to 300 K in a few ps. VASP, in r²SCAN+rVV10 without spin, then relaxed each glass's atoms and volume at 0 K. Springs kept the hot anions from pairing. So fast a quench leaves more disorder than a real glass has, and the composition may really crystallise or unmix.", "cell": "Number 1 of 6. One cell's values scatter about the glass's.", "atoms_in_the_cell": {"O": 67, "P": 2, "Si": 31}, "structure": {"method": "A learned potential's quench, last relaxed in r²SCAN+rVV10 by our DFT code.", "cubic_cell_side_angstrom": 11.619, "positions_angstrom": {"O": [[6.54, 9.53, 9.4], [10.53, 11.0, 3.72], [10.34, 3.7, 9.59], [7.29, 7.41, 10.8], [6.91, 5.72, 1.17], [6.28, 1.88, 3.71], [6.43, 0.56, 9.53], [4.86, 0.08, 4.81], [5.54, 10.99, 7.42], [9.77, 0.45, 11.3], [8.22, 8.6, 4.82], [8.28, 4.99, 10.67], [5.78, 3.84, 8.27], [8.04, 2.51, 9.98], [11.3, 1.73, 4.9], [5.63, 9.31, 5.39], [1.45, 3.56, 5.36], [9.65, 3.14, 0.39], [2.8, 1.39, 6.1], [3.46, 3.81, 7.06], [4.72, 7.87, 10.21], [5.78, 11.38, 2.2], [8.24, 4.39, 7.15], [11.46, 2.9, 7.33], [3.39, 3.35, 9.65], [4.3, 10.75, 9.84], [10.64, 10.1, 1.27], [1.13, 4.55, 8.94], [7.31, 6.43, 3.68], [2.5, 5.0, 2.11], [10.34, 4.11, 5.35], [9.06, 6.37, 5.66], [10.61, 5.38, 7.58], [8.93, 0.33, 8.72], [2.01, 0.02, 10.75], [3.24, 10.55, 6.41], [9.84, 1.94, 2.77], [2.22, 6.92, 10.26], [7.36, 1.96, 7.47], [3.09, 9.77, 0.5], [2.69, 7.55, 1.78], [1.19, 9.58, 2.46], [5.88, 9.35, 0.35], [4.03, 5.87, 0.12], [0.48, 0.57, 2.44], [11.43, 11.49, 9.24], [0.09, 5.93, 1.52], [9.5, 9.89, 10.46], [4.12, 5.68, 8.98], [1.53, 4.21, 11.48], [2.14, 9.28, 9.67], [7.29, 11.05, 4.31], [0.23, 3.4, 1.97], [4.82, 6.42, 2.59], [2.18, 0.35, 8.19], [0.89, 8.46, 0.05], [9.31, 6.72, 0.75], [1.04, 2.16, 9.86], [6.27, 3.61, 5.69], [9.61, 4.65, 2.46], [6.58, 9.02, 2.85], [8.06, 10.49, 1.15], [3.99, 3.12, 4.55], [5.98, 4.26, 3.14], [9.88, 7.11, 3.26], [0.03, 7.83, 9.34], [0.86, 11.29, 6.1]], "P": [[1.2, 8.1, 10.15], [2.15, 0.06, 6.64]], "Si": [[7.7, 1.35, 8.93], [3.81, 6.56, 10.29], [6.29, 5.74, 2.65], [10.16, 6.12, 2.0], [11.29, 4.15, 8.38], [9.53, 5.06, 6.42], [9.08, 3.58, 10.58], [6.05, 0.32, 3.72], [1.96, 8.85, 1.24], [11.55, 3.07, 5.71], [9.43, 10.59, 0.34], [2.92, 2.99, 5.77], [6.91, 3.48, 7.15], [6.15, 8.52, 10.61], [6.94, 9.45, 4.39], [10.92, 0.98, 3.54], [4.2, 4.15, 8.47], [7.95, 6.21, 0.03], [2.96, 10.35, 10.61], [3.53, 6.19, 1.65], [4.83, 10.61, 6.01], [11.57, 10.62, 2.47], [8.64, 7.12, 4.32], [6.57, 10.07, 1.61], [1.21, 0.62, 9.48], [1.1, 4.63, 1.37], [5.68, 10.85, 9.02], [5.59, 3.22, 4.29], [1.81, 3.57, 10.04], [9.94, 11.34, 9.81], [10.21, 3.24, 1.89]]}}, "density": {"method": "The volume that VASP's r²SCAN+rVV10 gave after the learned potential's quench.", "known_error": "It was 4% from the measured density (root mean square) in 45 oxide glasses and dense films.", "g_per_cm3": 2.12}, "thermal_conductivity": {"method": "Calculated by the harmonic theory of Allen and Feldman, in r²SCAN+rVV10 without spin, by our plane-wave PAW DFT code. That relaxed the cell's atoms again at its volume, to 0.003 eV/Å, and found its force constants by perturbation theory, at 500 eV and Γ. They were interpolated to 4×4×4 wavevectors, with the long-ranged forces of the Born charges. A mode's diffusivity sums its couplings to the others by the heat flux, and we gave that sum's delta function a Gaussian's standard deviation of 1.5 meV, which is four spacings of the lower half of the modes. The modes have Bose–Einstein statistics, and the structure is frozen at every temperature. Anharmonicity, the long free paths of sound waves, any electrons' heat and a film's interfaces are left out.", "known_error": "It usually reads low, and it failed its check on films. For about 55 bulk oxide glasses at room temperature, it gave a median 0.8 of the measured value, and 0.65 to 1.1 for eight in ten. About a quarter of those were measured as diffusivities, which we multiplied by our own heat capacities. For 19 oxide and nitride films the median was 0.8 too, but that range was 0.5 to 1.6, and it predicted the changes between one laboratory's films no better than assuming none. In–Zn and In–Ga–Zn oxides read 0.45 to 0.75, and no oxide of Hf or Zr could be checked. Other temperatures are nearly unchecked, and the cold values can be much lower still, as Si₃N₄'s was at 100 K.", "at_300_k_w_per_m_k": 0.832, "along_x_y_and_z_at_300_k_w_per_m_k": [0.911, 0.74, 0.844], "by_temperature_w_per_m_k": {"100 K": 0.426, "150 K": 0.582, "200 K": 0.691, "250 K": 0.771, "300 K": 0.832, "400 K": 0.917, "500 K": 0.972, "600 K": 1.01}}, "dielectric_response": {"method": "Perturbation theory in r²SCAN+rVV10 by our DFT code, on a shifted 2×2×2 mesh, with the ions' part from the harmonic modes at Γ. One soft mode can dominate that part in a cell.", "known_error": "These weren't themselves checked against measurements. In 356 oxide cells both constants were a median 2% above those of a method in VASP, whose static constant erred by about 25% against measured oxides. That one was 1.6 to 1.8 times too high for five of nine films with much La or Zr, and only 0.4 to 0.6 of the four highest measured constants, those of Nb₂O₅, SrTa₂O₆, LaLuO₃ and a bismuth borate.", "electronic_dielectric_constant": 2.07, "static_dielectric_constant": 3.58, "mean_born_charges_e": {"O": -1.55, "P": 3.2, "Si": 3.14}}, "run_times": ["r²SCAN+rVV10 relaxation, perturbation theory with a field and Allen–Feldman sums in our DFT code (100 atoms): 446 s on 16 vCPUs (AMD EPYC)."]}